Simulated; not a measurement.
{"formula": "KBiBeF6", "space_group": "P2_1/m", "property": "relaxed structure and formation energy", "method": {"name": "r²SCAN", "program": "dft", "known_error": "On oxides and halides in our tests, it missed measured formation enthalpies by 0.07 eV per atom and volumes by 1% on average. Its competing phases and elements may have used any of our builds. Put on one zero, their energies agreed within 0.13 meV per atom in nine of ten, but about one magnetic run in fifty ended in another state."}, "notes": ["A learned potential took the relaxation's first steps, and DFT finished it. No distortion of lower symmetry was looked for, except any that an order of spins or orbitals brings, so the crystal may be unstable against one.", "The values with spin–orbit coupling rest on a further run, with no atom moved. All the others leave it out. In our tests on four compounds of Pb, formation energies lay 0.12 eV per atom below measured enthalpies on average without the coupling, and 0.03 below with it.", "The hull is built from a list of measured and predicted phases of these elements, in the same method. Most of those were relaxed by a learned potential and then loosely by DFT, which in a few left the potential's cell as it was.", "Without spin–orbit coupling, which lowers free atoms of Tl, Pb, Bi and Po, the cohesive energy is too high.", "A label such as F1 counts that element's sites, in the structure's order.", "The formation energy is relative to bcc K, rhombohedral Bi, hcp Be and F₂ molecules.", "Our list of phases has no other structure of this formula, so none was compared.", "Without spin–orbit coupling, the gap in r²SCAN of a compound of Pb, Bi or Po can be far wider than the real one, as it is in PbTe and Bi₂Te₃.", "With spin–orbit coupling a gap in r²SCAN is usually too narrow, so it needn't be nearer the real one than the gap without."], "structure": {"cell": {"a": 6.366, "b": 6.04, "c": 7.019, "beta": 112.47}, "sites": [["K", "2e", 0.0643, 0.25, 0.2053], ["Bi", "2e", 0.3871, 0.25, 0.8162], ["Be", "2e", 0.7623, 0.25, 0.5331], ["F", "2e", 0.5327, 0.25, 0.5598], ["F", "2e", 0.9665, 0.25, 0.7429], ["F", "4f", 0.2224, 0.5446, 0.5942], ["F", "4f", 0.3147, 0.5057, 0.045]], "relaxed_in": "r²SCAN", "before_relaxation": {"source": "a guess, made by putting other elements into another crystal's structure, and relaxing or resizing it with learned potentials", "space_group": "P2_1/m", "cell": {"a": 6.38, "b": 5.998, "c": 7.054, "beta": 112.47}, "sites": [["K", "2e", 0.0684, 0.25, 0.2104], ["Bi", "2e", 0.3877, 0.25, 0.8166], ["Be", "2e", 0.7637, 0.25, 0.5341], ["F", "2e", 0.5348, 0.25, 0.5606], ["F", "2e", 0.9672, 0.25, 0.743], ["F", "4f", 0.2204, 0.5432, 0.5921], ["F", "4f", 0.3135, 0.5053, 0.0433]]}}, "values": {"formation_energy_eV_per_atom": -3.048, "energy_above_hull_meV_per_atom": 0, "cohesive_energy_eV_per_atom": 4.4, "band_gap_eV": 6.02, "gap_is_direct": false, "least_direct_gap_eV": 6.15, "density_g_per_cm3": 4.94, "volume_Å3_per_atom": 13.86, "magnetic_order": "none", "formation_energy_with_spin_orbit_eV_per_atom": -2.978, "band_gap_with_spin_orbit_eV": 4.95, "least_direct_gap_with_spin_orbit_eV": 5.02, "dimensions_of_bonding": 3, "is_polar": false, "nearest_neighbours_Å": {"Be–F": 1.54, "Bi–F": 2.31, "K–F": 2.75}, "neighbours": {"K": "12 F at 2.75 to 3.09 Å [distorted KF₁₂ anticuboctahedron]", "Bi": "8 F at 2.31 to 2.53 Å", "Be": "4 F (1 at 1.54 and 3 at 1.55 Å) [BeF₄ tetrahedron]", "F1": "1 Be at 1.54 Å, 1 Bi at 2.32 Å and 1 K at 3.07 Å", "F2": "1 Be at 1.55 Å, 1 Bi at 2.53 Å and 3 K at 3.06 Å", "F3": "1 Be at 1.55 Å, 1 Bi at 2.33 Å and 2 K at 2.97 and 3.09 Å", "F4": "2 Bi at 2.31 and 2.40 Å (111° apart) and 2 K at 2.75 and 2.80 Å"}, "shortest_distances_of_other_pairs_Å": {"K–Be": 3.49, "Bi–Be": 3.64, "Bi–Bi": 3.87, "K–Bi": 3.98}, "lowest_mixture_of_other_formulas": [{"formula": "KBi4F13", "space_group": "I-4", "share_of_atoms": 0.5, "formation_energy_eV_per_atom": -2.687, "structure_is_by_analogy": true}, {"formula": "KBeF3", "space_group": "P2_12_12_1", "share_of_atoms": 0.278, "formation_energy_eV_per_atom": -3.383, "structure_is_from": "the Materials Project"}, {"formula": "KBe2F5", "space_group": "C2", "share_of_atoms": 0.222, "formation_energy_eV_per_atom": -3.43, "structure_is_by_analogy": true}], "energy_above_that_mixture_meV_per_atom": -3}, "notes_on_the_results": {"notes": ["Through its 8 F, Bi shares edges with 2 Bi, and corners with 4 Be. Through its 4 F, Be shares corners with 4 Bi. That count leaves out K.", "The relaxed crystal is itself among the listed phases, one built by analogy with a form of KYBeF₆.", "No moments survive from a start with parallel spins.", "The band gap is indirect, from the zone-boundary point k = (0, 0, 0.5) to a point near k = (0.45, 0, −0.36). The least direct gap lies at a point near k = (0.16, 0, −0.51). Here k is in the reciprocal axes of the conventional cell."]}, "run_times": {"relaxation_and_ground_state": ["The learned potential PET-MAD, first guess at the structure, which DFT may not use (18 atoms): 10 s on 4 vCPUs (AMD EPYC).", "r²SCAN single point, 2 runs (18 atoms): 16 s (24 k-points) and 18 s (36 k-points, spin-polarised) on 4 vCPUs (Intel Xeon).", "r²SCAN single point (18 atoms, 150 k-points): 8 s on 16 vCPUs (Intel Xeon).", "r²SCAN relaxation (18 atoms, 36 k-points, 6 steps): 8 s on 16 vCPUs (Intel Xeon).", "r²SCAN single point with band energies, 2 runs (18 atoms, 36 k-points): 9 s (bands at 64 k-points) and 17 s (bands at 115 k-points) on 16 vCPUs (Intel Xeon).", "r²SCAN single point with band energies, 2 runs (18 atoms, 36 k-points, bands at 10 k-points): 17 to 18 s each on 4 vCPUs (Intel Xeon).", "r²SCAN+SOC single point with band energies, 2 runs (18 atoms, 24 k-points): 12 s (bands at 16 k-points) and 19 s (with a search for the band edges over many further k-points) on 16 vCPUs (Intel Xeon).", "Together these used 25 vCPU-minutes."]}}